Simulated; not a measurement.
{"formula": "NdAlGe", "space_group": "I4_1md", "property": "relaxed structure and ground state", "method": {"name": "PBEsol", "program": "our DFT code", "in_general": "The crystal is relaxed with density functional theory in our DFT code, a plane-wave PAW code, using PBEsol, a GGA functional, with spin. DFT starts from a learned potential's guess (PET-MAD or PET-OMat) where that lies near the starting structure, and from the starting structure too where the guess goes far. A few collinear magnetic orders are tried wherever a moment survives, and the relaxation keeps the starting symmetry unless such an order lowers it. All this is at 0 K, for perfectly ordered crystals, without zero-point energy, spin–orbit coupling, a Hubbard U or long-range dispersion forces.", "caveats": ["Holding 4f in the core can leave false steps in formation energy against La and Lu, which keep it in the valence. We haven't measured them in PBEsol. A frozen 4f shell overstates the lanthanides' contraction. In our r²SCAN tests against measured cells, insulators' volumes were typically 2% too large with Pr or Nd and 1 to 2% too small with Dy to Tm, against 0.5% too large with Y, La or Lu.", "Our PAW files hold the 4f electrons of Nd in the core, as those of a trivalent ion, so its 4f moments and levels are left out unless a method treats that shell by name."]}, "notes": ["Nd is calculated as trivalent, with its 4f electrons held in the core, so their moment and levels are left out. Its PAW file is pslibrary's, regenerated by Quantum ESPRESSO 7.5's atomic code with an added f projector that was set by agreement with VASP.", "Holding 4f in the core can leave false steps in formation energy against La and Lu, which keep it in the valence. We haven't measured them in PBEsol. A frozen 4f shell overstates the lanthanides' contraction. In our r²SCAN tests against measured cells, insulators' volumes were typically 2% too large with Pr or Nd and 1 to 2% too small with Dy to Tm, against 0.5% too large with Y, La or Lu."], "structure": {"cell": {"a": 4.211, "c": 14.654}, "sites": [["Nd", "4a", 0, 0, 0], ["Al", "4a", 0, 0, 0.4159], ["Ge", "4a", 0, 0, 0.5816]], "relaxed_in": "PBEsol", "starting_structure": "a calculated one from the Materials Project", "before_relaxation": {"space_group": "I4_1md", "cell": {"a": 4.268, "c": 14.655}, "sites": [["Nd", "4a", 0, 0, 0], ["Al", "4a", 0, 0, 0.416], ["Ge", "4a", 0, 0, 0.5821]]}}, "values": {"volume_Å3_per_atom": 21.65, "density_g_per_cm3": 6.23, "formation_energy_eV_per_atom": -0.719, "band_gap_eV": 0.0, "magnetic_order_without_4f_moments": "none"}, "notes_on_the_results": {"notes": ["Relaxed NdAlGe: space group I4_1md, 6 atoms in the primitive cell, 21.65 Å³ per atom, 6.23 g/cm³", "Neighbours: Nd has 6 Ge (4 at 3.21 and 2 at 3.24 Å) and 6 Al at 3.22 Å. Al has 3 Ge (1 at 2.43 and 2 at 2.44 Å) and 6 Nd at 3.22 Å. Ge has 3 Al (1 at 2.43 and 2 at 2.44 Å) and 6 Nd (4 at 3.21 and 2 at 3.24 Å).", "Formation energy: −0.719 eV per atom, from double hcp Nd (space group P6_3/mmc), fcc Al (space group Fm-3m) and Ge (space group Fd-3m).", "Magnetism: no moments. No lower state came from starting with parallel spins. Nd's 4f moment is left out, since its 4f electrons are held in the core.", "Band gap (PBEsol): none, as the valence and conduction bands overlap, by at least 0.25 eV. The density of states at the Fermi level, averaged over about 0.1 eV, is 0.05 per eV per atom."]}, "run_times": {"this_calculation": ["Our DFT code, PBEsol single point, 5 runs (6 atoms): from 4 s (64 k-points, spin-polarised) to 9 s (243 k-points, spin-polarised, light settings) on 4 vCPUs (AMD EPYC), summing to 28 s.", "Our DFT code, PBEsol relaxation, 2 runs (6 atoms): 13 s (147 k-points, 6 steps) and 13 s (400 k-points, 4 steps) on 4 vCPUs (AMD EPYC).", "Our DFT code, PBEsol single point with band energies, 3 runs (6 atoms, 400 k-points): from 5 s (bands at 11 k-points) to 12 s (bands at 172 k-points) on 4 vCPUs (AMD EPYC), summing to 23 s.", "Our DFT code, PBEsol single point with band energies (6 atoms, 400 k-points, bands at 546 k-points): 8 s on 16 vCPUs (AMD EPYC).", "Together these used 7.3 vCPU-minutes."]}}